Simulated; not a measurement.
{"formula": "V4CSe5", "space_group": "C2/m", "property": "orbital make-up of the electronic states", "method": {"name": "r²SCAN, with Löwdin's projections of the states", "program": "our DFT code", "known_error": "In our tests on 61 crystals, our DFT code and VASP agreed within 0.05 eV on a centre and 1 point on a share nine times in ten, but another choice of orbitals often changes a share by 10 to 60% of itself, and typically moves a centre by 0.1 eV, or by 0.3 for an early metal's d and 0.7 for a metal's p."}, "notes": ["Our DFT code projects the states on free atoms' orbitals, made orthogonal by Löwdin's method, and our own script averages over energy, so counts and shares are approximate.", "A shell's centre is the mean energy of the middle 80% of its filled states, over all its element's atoms, and its marks are the means around their 10% and 90% points. Its count includes its share of the bonds, so a formally empty shell has one too.", "Energies are from the Fermi level, and states are counted down to −17 eV. A shell may have gaps between its marks, so its centre is a mean and needn't be a level. Weight in a distant band can pull a mark far out, and the centre too.", "Densities of states are of both spins, and are converged to about 5%, except beside narrow peaks and in dips. Those at the Fermi level are averaged over about 0.1 eV, so beside a steep edge they take in its tail.", "The rest of the states lies in shells that aren't named, such as most elements' outer s, or in no orbital, as between the atoms. Most metals' empty p shells aren't projected on, so their neighbours' counts and shares take in part of that weight.", "These states are calculated without spin–orbit coupling, which would split Se 4p.", "The remaining notes are on the crystal's structure and ground state.", "Without a U, r²SCAN can turn an insulating sulfide or selenide with moments into a metal, as r²SCAN did GaV₄S₈ in our tests, though most such metals had no gap in HSE06 either.", "r²SCAN can give a metal moments that are too large, or that the real one lacks, and can choose the wrong order."], "structure": {"cell": {"a": 15.929, "b": 3.331, "c": 6.926, "beta": 102.7}, "sites": [["V", "4i", 0.124, 0, 0.0642], ["V", "4i", 0.4994, 0, 0.2055], ["C", "2a", 0, 0, 0], ["Se", "2c", 0, 0, 0.5], ["Se", "4i", 0.3384, 0, 0.1625], ["Se", "4i", 0.3422, 0, 0.6725]], "relaxed_in": "r²SCAN", "starting_structure": "a calculated one from the Alexandria database"}, "values": {"filled_shells": {"V 3d": {"electrons_per_atom": 3.8, "centre_eV": -2.53, "lower_mark_eV": -6.0, "upper_mark_eV": -0.5}, "C 2p": {"electrons_per_atom": 3.4, "centre_eV": -4.26, "lower_mark_eV": -5.7, "upper_mark_eV": -2.9}, "Se 4p": {"electrons_per_atom": 4.4, "centre_eV": -3.27, "lower_mark_eV": -5.3, "upper_mark_eV": -1.1}}, "states_at_the_fermi_level_per_eV_per_atom": 0.25, "mean_states_per_eV_per_atom_in_ranges_from_the_fermi_level": {"−1.5 to 0 eV": 0.58, "−0.3 to 0 eV": 0.47, "0 to 0.3 eV": 0.26, "0 to 1.5 eV": 0.82}, "shares_at_the_fermi_level_percent": {"V 3d": 76, "Se 4p": 20, "C 2p": 1, "the rest": 3}, "states_at_the_fermi_level_per_eV_per_atom_of_its_element": {"V 3d": 0.48, "C 2p": 0.023, "Se 4p": 0.1}}, "ground_state": {"method": "r²SCAN", "program": "our DFT code", "energy_above_hull_meV_per_atom": 181, "magnetic_order": "antiferromagnetic"}, "notes_on_the_results": {"notes": ["Within 1.5 eV of the Fermi level the density of states, per eV and atom and averaged over about 0.1 eV, is highest (1.43) at +1.30 eV. It stays above half of that from +1.07 to +1.43 eV. Within 1.5 eV of the Fermi level it is lowest (0.22) at +0.05 eV."]}, "run_times": {"this_property": ["Our DFT code, r²SCAN single point with density of states (10 atoms, 726 k-points, 4,000-point k-mesh for the density of states, spin-polarised): 7.6 min on 16 vCPUs (AMD EPYC)."]}}